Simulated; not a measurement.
{"material": "amorphous Ge₅₀Ga₂₀S₃₀", "nominal_atomic_percent": {"Ga": 20.0, "Ge": 50.0, "S": 30.0}, "how_its_cells_were_made": "A learned potential (a NEP) cooled 6 melts of about 100 atoms (starting temperature 1200 K) at 0.7 K/ps, under 0.3 GPa, and another, PET-MAD, annealed them. VASP, in r²SCAN+rVV10 without spin, then relaxed each glass's atoms and volume at 0 K. The melts were cooled under a load, which was chosen to bring six trial glasses near their measured densities. So fast a quench leaves more disorder than a real glass has, and the composition may really crystallise or unmix.", "cell": "Number 6 of 6. One cell's values scatter about the glass's.", "atoms_in_the_cell": {"Ga": 20, "Ge": 50, "S": 30}, "structure": {"method": "A learned potential's quench, last relaxed in r²SCAN+rVV10 by our DFT code.", "cubic_cell_side_angstrom": 13.146, "positions_angstrom": {"Ga": [[10.48, 1.21, 11.66], [9.18, 2.76, 4.07], [7.35, 13.12, 10.61], [11.34, 2.71, 7.66], [4.82, 7.95, 4.41], [2.45, 2.46, 12.25], [8.93, 13.03, 8.81], [7.91, 0.25, 1.14], [4.83, 12.18, 2.54], [1.89, 0.02, 3.94], [1.88, 4.48, 4.81], [4.78, 8.78, 8.32], [11.03, 8.58, 11.63], [8.04, 4.22, 11.23], [12.04, 11.69, 9.65], [12.9, 12.51, 0.34], [11.71, 6.28, 6.29], [1.79, 7.92, 6.72], [12.97, 5.04, 10.04], [7.89, 7.91, 6.9]], "Ge": [[3.92, 12.28, 9.51], [4.85, 4.84, 9.42], [4.99, 9.9, 12.32], [12.14, 9.61, 5.03], [10.12, 8.52, 4.16], [9.55, 5.64, 1.57], [3.8, 4.59, 1.98], [9.47, 0.73, 2.84], [5.64, 4.15, 11.69], [0.53, 6.04, 0.29], [1.58, 3.89, 0.92], [0.16, 10.22, 1.04], [5.25, 5.74, 0.4], [2.03, 0.09, 12.88], [6.34, 3.15, 8.52], [1.99, 7.27, 11.92], [5.93, 10.43, 1.33], [0.74, 9.12, 3.24], [3.62, 1.79, 6.77], [1.36, 3.1, 10.13], [11.59, 11.95, 5.82], [10.03, 4.67, 12.53], [3.01, 11.48, 5.32], [9.32, 12.24, 4.61], [9.12, 9.63, 10.27], [13.15, 6.95, 2.53], [11.8, 0.63, 2.12], [3.06, 11.33, 11.64], [5.39, 7.16, 9.98], [5.35, 1.17, 9.93], [2.83, 2.23, 4.51], [4.37, 7.54, 12.15], [8.23, 10.03, 4.2], [4.92, 2.69, 3.21], [8.24, 0.39, 6.5], [11.74, 6.19, 11.79], [0.4, 13.04, 8.15], [10.82, 4.31, 3.19], [6.15, 1.86, 6.44], [7.34, 6.74, 1.35], [7.65, 6.64, 10.75], [6.86, 10.73, 10.89], [1.29, 9.59, 11.99], [2.74, 12.64, 7.42], [2.95, 3.73, 8.34], [2.68, 9.11, 4.73], [12.46, 2.98, 1.85], [10.88, 7.6, 2.03], [12.74, 5.33, 4.31], [6.59, 8.64, 2.84]], "S": [[1.11, 0.84, 10.13], [11.59, 2.92, 12.72], [12.78, 12.74, 3.9], [6.67, 3.31, 4.6], [7.94, 11.2, 0.68], [11.43, 4.95, 8.19], [9.43, 6.76, 5.51], [3.44, 5.97, 3.73], [7.83, 10.06, 6.41], [5.15, 11.96, 4.76], [10.84, 1.22, 9.37], [5.71, 10.92, 8.77], [2.6, 9.23, 8.36], [8.94, 7.63, 9.01], [11.06, 9.47, 0.7], [0.09, 1.81, 6.9], [4.77, 2.08, 12.04], [5.63, 7.34, 6.57], [2.61, 12.3, 1.9], [12.59, 8.32, 6.95], [5.72, 1.02, 1.79], [10.11, 10.93, 8.61], [1.72, 6.37, 9.91], [9.44, 2.39, 6.32], [8.03, 7.94, 12.64], [2.03, 5.41, 6.92], [11.26, 12.24, 11.84], [12.81, 9.57, 10.39], [8.43, 3.37, 9.2], [8.27, 1.35, 12.25]]}}, "density": {"method": "The volume that VASP's r²SCAN+rVV10 gave after the learned potential's quench.", "known_error": "It was about 4% under the measured density in 32 chalcogenide glasses and films.", "g_per_cm3": 4.38}, "thermal_conductivity": {"method": "Calculated by the harmonic theory of Allen and Feldman, in r²SCAN+rVV10 without spin, by our plane-wave PAW DFT code. That relaxed the cell's atoms again at its volume, to 0.003 eV/Å, and found its force constants by perturbation theory, at 420 eV and Γ. They were interpolated to 4×4×4 wavevectors, with the long-ranged forces of the Born charges. A mode's diffusivity sums its couplings to the others by the heat flux, and we gave that sum's delta function a Gaussian's standard deviation of 0.65 meV, which is four spacings of the lower half of the modes. The modes have Bose–Einstein statistics, and the structure is frozen at every temperature. Anharmonicity, the long free paths of sound waves, any electrons' heat and a film's interfaces are left out.", "known_error": "It usually reads low, and it failed its check on changes. For about 35 chalcogenide glasses and films at room temperature, it gave a median of about 0.75 of the measured value, and 0.6 to 1.15 for eight in ten. Most bulk selenides read about 0.7, as did Ge₂Sb₂Te₅, the best-measured film, while one laboratory's films and two Te-rich glasses mostly read high. It followed the changes among bulk Ge–Ga–Se glasses, but among like tellurides it did worse than assuming none. Other temperatures are unchecked, and many such glasses soften or crystallise below 600 K.", "cautions": ["Some of these results are doubtful; see the notes after them."], "at_300_k_w_per_m_k": 0.358, "along_x_y_and_z_at_300_k_w_per_m_k": [0.378, 0.348, 0.347], "by_temperature_w_per_m_k": {"100 K": 0.282, "150 K": 0.323, "200 K": 0.342, "250 K": 0.352, "300 K": 0.358, "400 K": 0.364, "500 K": 0.367, "600 K": 0.368}, "notes_on_the_results": {"cautions": ["In this cell, halving or doubling the Gaussian changes the value at 100 K by 12%."]}}, "dielectric_response": {"method": "Perturbation theory in r²SCAN+rVV10 by our DFT code, on one shifted k-point, with the ions' part from the harmonic modes at Γ. One soft mode can dominate that part in a cell.", "known_error": "These weren't checked against measurements, and defect levels in a quenched cell's gap can inflate them. In 99 chalcogenide cells the electronic constant was a median 6% above that of a method in VASP, and the static one 9%. In this cell, the program warned that the k-points may be too few for this response.", "electronic_dielectric_constant": 13.8, "static_dielectric_constant": 18.6, "mean_born_charges_e": {"Ga": 2.34, "Ge": 0.56, "S": -2.49}}, "run_times": ["r²SCAN+rVV10 relaxation, perturbation theory with a field and Allen–Feldman sums in our DFT code (100 atoms): 864 s on 16 vCPUs (AMD EPYC)."]}